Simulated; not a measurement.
{"material": "amorphous Zr₉₀Al₁₀ oxide", "family": "amorphous high-κ oxides", "design": {"base": "Zr", "second": "Al", "second_percent": 10, "third": null, "third_percent": 0, "fourth": null, "fourth_percent": 0, "nitrogen": 0}, "nominal_atomic_percent": {"Al": 3.39, "O": 66.1, "Zr": 30.51}, "method": "One cell of this glass, which learned potentials quenched from the melt and DFT then relaxed. One cell's values scatter about the glass's. Springs kept the hot anions from pairing. So fast a quench leaves more disorder than a real glass has, and the composition may really crystallise or unmix. VASP then calculated the cells in r²SCAN+rVV10 at one k-point, without spin. A cell counts as relaxed if no force is over 0.15 eV/Å. A learned potential proposes how the ions follow a strain or a field, and directions in which it slides are pinned. That can leave one cell's modulus a fifth too high. The moduli are Voigt's averages, an upper bound. Neighbours are counted within 1.32 times the cation's usual distance to its three nearest anions, and their means are over the cations. The mean bond length averages each kind of bond's median. The formation energy is from the elements' crystals and molecules, whose runs had their own cutoff and k-meshes, with no correction. The electrons' responses are plain r²SCAN's. The spectrum is of independent electrons on a finer mesh, with the empty bands raised by HSE06's shift. Tauc's line is fitted where α is 30,000 to 200,000 per cm, and no gap is given where it ends well below the cells' lowest transitions. The index is at 633 nm, from ε∞ in a finite field, with that spectrum's dispersion.", "check_against_measurements": {"summary": "Against measurements on dense films and bulk glasses of oxides and oxynitrides, this method's mean error, and its root-mean-square error in a change, were: density 1% low and 5% (45 cases); Young's modulus 18% low and 21% (29 cases); index 1% high and 3% (34 cases); dielectric constant κ 3% low and 37% (76 cases); Tauc gap 13% low and 23% (31 cases, and 1 with no value). Over amorphous materials of all sorts, they were 1% high and 2% for 50 bond lengths, and 1% high and 13% for 53 coordination numbers. No formation energy or thermal conductivity was compared.", "properties": {"density": {"bar": "met", "least_change_taken_as_resolved": "12%"}, "Young's modulus": {"bar": "missed, with an error in a change of 21% (23% among films), against a bar of 11% and 64% for predicting no change", "least_change_taken_as_resolved": "26%"}, "refractive index": {"bar": "missed, with an error in a change of 4.1% among films, against a bar of 3.5% and 19% for predicting no change", "least_change_taken_as_resolved": "7%"}, "dielectric constant κ": {"bar": "missed, with an error in a change of 37% (45% among films), against a bar of 15% and 90% for predicting no change", "least_change_taken_as_resolved": "57%"}, "Tauc gap": {"bar": "missed, with an error in a change of 23%, against a bar of 9% and 39% for predicting no change", "least_change_taken_as_resolved": "26%"}, "mean bond length": {"bar": "missed, with an error in a change of 2.7% among films, against a bar of 2% and 22% for predicting no change", "least_change_taken_as_resolved": "4%"}, "mean coordination number": {"bar": "missed, with an error in a change of 13% (15% among films), against a bar of 10% and 69% for predicting no change", "least_change_taken_as_resolved": "17%"}}}, "known_limit": "In the comparison with measurements, five of nine films with much La or Zr had a calculated κ of 1.6 to 1.8 times the measured one, though two of LaLuO₃ had a third too little. So a rise in κ that comes from adding either may not be real.", "atoms_in_the_cell": {"Al": 4, "O": 68, "Zr": 31}, "density_g_per_cm3": 5.23, "youngs_modulus_gpa": 112.042, "mean_coordination": 6.229, "mean_bond_length_angstrom": 2.096, "formation_energy_ev_per_atom": -3.61, "bulk_modulus_gpa": 128.398, "shear_modulus_gpa": 41.357, "failures": [], "structure_from_the_learned_potential": {"cubic_cell_side_angstrom": 10.847, "positions_angstrom": {"Al": [[2.291, 0.057, 6.179], [8.777, 6.366, 9.714], [4.803, 7.007, 6.689], [3.884, 6.99, 4.059]], "O": [[9.488, 9.505, 5.13], [2.413, 6.981, 1.135], [4.903, 6.731, 2.412], [5.849, 0.891, 7.049], [10.566, 3.501, 6.131], [2.634, 0.147, 2.269], [7.876, 3.337, 7.7], [0.61, 3.477, 3.583], [7.127, 5.252, 9.663], [3.039, 5.298, 3.775], [4.102, 3.578, 9.021], [0.16, 9.546, 0.288], [8.019, 9.654, 2.18], [0.328, 1.839, 0.692], [2.538, 3.228, 0.71], [10.257, 7.134, 10.461], [6.745, 3.655, 0.906], [3.366, 7.625, 5.85], [10.774, 8.924, 2.868], [3.507, 0.131, 4.956], [9.454, 4.351, 0.35], [5.242, 9.897, 1.817], [2.894, 9.02, 10.64], [7.861, 3.619, 4.889], [10.169, 7.552, 6.542], [9.643, 5.185, 8.689], [1.065, 6.846, 4.597], [7.998, 1.037, 4.123], [2.745, 3.882, 6.015], [4.435, 5.715, 7.76], [1.029, 0.573, 9.147], [1.341, 9.535, 5.558], [5.693, 4.403, 3.518], [1.191, 1.336, 6.233], [1.789, 5.509, 9.761], [6.246, 2.609, 9.48], [5.273, 7.333, 10.762], [0.825, 4.836, 1.395], [9.115, 2.866, 2.744], [4.538, 4.789, 0.604], [5.538, 3.495, 6.335], [5.846, 1.504, 1.743], [7.297, 5.712, 6.613], [9.697, 10.695, 8.276], [5.926, 10.043, 9.985], [7.272, 9.622, 6.385], [5.335, 6.545, 5.063], [7.863, 7.616, 4.22], [3.806, 1.057, 10.475], [7.762, 5.208, 2.553], [1.278, 5.732, 6.972], [3.345, 10.455, 7.515], [5.707, 10.009, 4.413], [5.666, 1.943, 4.33], [9.159, 1.43, 6.288], [1.258, 3.18, 8.571], [9.878, 2.391, 9.421], [7.803, 7.157, 0.292], [9.638, 5.498, 4.721], [9.801, 6.784, 2.364], [0.434, 0.798, 3.558], [3.169, 8.464, 3.259], [8.26, 7.748, 8.541], [1.569, 8.356, 8.477], [8.269, 1.365, 0.246], [3.409, 2.466, 3.178], [8.467, 9.695, 10.551], [5.4, 8.33, 7.681]], "Zr": [[9.955, 2.064, 4.475], [10.754, 1.748, 7.622], [4.564, 0.489, 3.188], [9.977, 7.558, 4.333], [9.104, 4.852, 6.847], [8.109, 3.207, 10.057], [1.17, 4.84, 5.09], [7.717, 9.786, 4.214], [7.067, 2.908, 2.878], [6.931, 10.727, 0.74], [9.026, 9.155, 7.169], [4.297, 3.539, 4.678], [1.357, 7.487, 10.265], [1.429, 7.721, 6.605], [6.506, 8.274, 9.486], [10.039, 0.301, 10.316], [9.473, 8.434, 1.123], [5.182, 10.092, 6.416], [4.729, 2.782, 10.841], [2.858, 5.121, 1.658], [4.097, 8.325, 1.31], [9.866, 4.774, 2.352], [6.345, 5.745, 1.036], [7.133, 5.703, 4.531], [2.612, 4.568, 8.093], [5.91, 4.271, 8.143], [1.545, 9.754, 3.524], [7.145, 2.033, 6.035], [0.538, 3.671, 10.458], [2.782, 10.622, 9.465], [1.599, 1.95, 2.248]]}}, "structure_relaxed_by_dft": {"cubic_cell_side_angstrom": 10.851, "positions_angstrom": {"Al": [[2.264, 0.071, 6.153], [8.772, 6.392, 9.755], [4.753, 6.993, 6.657], [3.87, 6.979, 4.044]], "O": [[9.475, 9.508, 5.155], [2.42, 6.969, 1.127], [4.914, 6.742, 2.44], [5.805, 0.946, 7.018], [10.55, 3.509, 6.168], [2.638, 0.168, 2.249], [7.886, 3.357, 7.703], [0.604, 3.451, 3.629], [7.113, 5.297, 9.66], [3.02, 5.311, 3.764], [4.111, 3.595, 9.029], [0.27, 9.498, 0.268], [8.003, 9.633, 2.213], [0.343, 1.835, 0.686], [2.553, 3.206, 0.678], [10.259, 7.13, 10.496], [6.768, 3.658, 0.896], [3.324, 7.588, 5.812], [10.767, 8.935, 2.879], [3.467, 0.141, 4.917], [9.458, 4.351, 0.376], [5.248, 9.912, 1.781], [2.954, 9.012, 10.622], [7.853, 3.627, 4.886], [10.148, 7.555, 6.577], [9.634, 5.182, 8.748], [1.04, 6.845, 4.614], [7.998, 1.036, 4.142], [2.756, 3.913, 6.022], [4.448, 5.753, 7.802], [1.046, 0.591, 9.126], [1.337, 9.53, 5.549], [5.704, 4.402, 3.472], [1.131, 1.329, 6.172], [1.765, 5.512, 9.772], [6.255, 2.625, 9.464], [5.229, 7.268, 10.787], [0.84, 4.78, 1.436], [9.13, 2.848, 2.764], [4.551, 4.763, 0.631], [5.547, 3.546, 6.315], [5.861, 1.495, 1.725], [7.32, 5.732, 6.627], [9.711, 10.707, 8.298], [6.049, 9.93, 9.943], [7.249, 9.66, 6.405], [5.299, 6.475, 5.065], [7.849, 7.61, 4.253], [3.861, 1.018, 10.432], [7.783, 5.205, 2.571], [1.24, 5.731, 6.988], [3.326, 10.482, 7.483], [5.688, 10.022, 4.395], [5.662, 1.955, 4.323], [9.15, 1.423, 6.308], [1.275, 3.183, 8.57], [9.899, 2.404, 9.429], [7.798, 7.163, 0.319], [9.639, 5.499, 4.742], [9.817, 6.778, 2.391], [0.435, 0.782, 3.531], [3.169, 8.468, 3.249], [8.24, 7.772, 8.588], [1.599, 8.377, 8.478], [8.266, 1.377, 0.225], [3.42, 2.504, 3.153], [8.613, 9.759, 10.644], [5.338, 8.342, 7.61]], "Zr": [[9.977, 2.027, 4.496], [10.756, 1.76, 7.63], [4.567, 0.504, 3.158], [9.965, 7.564, 4.346], [9.133, 4.891, 6.876], [8.119, 3.215, 10.06], [1.157, 4.839, 5.106], [7.703, 9.791, 4.229], [7.077, 2.894, 2.87], [6.975, 10.692, 0.724], [9.001, 9.182, 7.198], [4.308, 3.569, 4.669], [1.358, 7.545, 10.29], [1.401, 7.724, 6.615], [6.386, 8.122, 9.402], [10.102, 0.325, 10.343], [9.519, 8.441, 1.141], [5.161, 10.136, 6.396], [4.739, 2.765, 10.834], [2.865, 5.107, 1.649], [4.102, 8.328, 1.318], [9.868, 4.768, 2.374], [6.347, 5.738, 1.069], [7.133, 5.688, 4.539], [2.616, 4.583, 8.105], [5.924, 4.28, 8.146], [1.548, 9.778, 3.512], [7.156, 2.054, 6.031], [0.534, 3.701, 10.447], [2.785, 10.61, 9.44], [1.609, 1.98, 2.25]]}}, "run_times": ["melt and quench on the learned potential PET-MAD-S 1.6 (with VASP's single points, to correct its pressure), 6 runs (98 to 103 atoms): 6,072 to 8,430 s each on 4 vCPUs (AMD EPYC).", "r²SCAN+rVV10 relaxation in VASP, 6 runs (98 to 103 atoms): 296 to 1,331 s each on 16 vCPUs (AMD EPYC).", "r²SCAN response to a field in VASP, 4 runs (98 to 100 atoms): 1,031 to 3,110 s each on 16 vCPUs (AMD EPYC, Intel Xeon).", "r²SCAN+rVV10 force constants in VASP, 4 runs (98 to 100 atoms): 543 to 706 s each on 16 vCPUs (AMD EPYC).", "r²SCAN+rVV10 elastic constants in VASP, 6 runs (98 to 103 atoms): 612 to 1,087 s each on 16 vCPUs (AMD EPYC, Intel Xeon).", "HSE06 levels in VASP, 4 runs (98 to 100 atoms): 206 to 445 s each on 16 vCPUs (AMD EPYC).", "r²SCAN optical spectrum in VASP, 4 runs (98 to 100 atoms): 657 to 885 s each on 16 vCPUs (AMD EPYC, Intel Xeon)."]}